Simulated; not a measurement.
{"material": "amorphous Al₆₁Ti₁₇Zr₁₅Si₇ oxide", "family": "amorphous high-κ oxides", "design": {"base": "Al", "second": "Ti", "second_percent": 17, "third": "Si", "third_percent": 7, "fourth": "Zr", "fourth_percent": 15, "nitrogen": 0}, "nominal_atomic_percent": {"Al": 22.63, "O": 62.89, "Si": 2.6, "Ti": 6.31, "Zr": 5.57}, "method": "One cell of this glass, which learned potentials quenched from the melt and DFT then relaxed. One cell's values scatter about the glass's. Springs kept the hot anions from pairing. So fast a quench leaves more disorder than a real glass has, and the composition may really crystallise or unmix. VASP then calculated the cells in r²SCAN+rVV10 at one k-point, without spin. A cell counts as relaxed if no force is over 0.15 eV/Å. A learned potential proposes how the ions follow a strain or a field, and directions in which it slides are pinned. That can leave one cell's modulus a fifth too high. The moduli are Voigt's averages, an upper bound. Neighbours are counted within 1.32 times the cation's usual distance to its three nearest anions, and their means are over the cations. The mean bond length averages each kind of bond's median. The formation energy is from the elements' crystals and molecules, whose runs had their own cutoff and k-meshes, with no correction. The electrons' responses are plain r²SCAN's. The spectrum is of independent electrons on a finer mesh, with the empty bands raised by HSE06's shift. Tauc's line is fitted where α is 30,000 to 200,000 per cm, and no gap is given where it ends well below the cells' lowest transitions. The index is at 633 nm, from ε∞ in a finite field, with that spectrum's dispersion.", "check_against_measurements": {"summary": "Against measurements on dense films and bulk glasses of oxides and oxynitrides, this method's mean error, and its root-mean-square error in a change, were: density 1% low and 5% (45 cases); Young's modulus 18% low and 21% (29 cases); index 1% high and 3% (34 cases); dielectric constant κ 3% low and 37% (76 cases); Tauc gap 13% low and 23% (31 cases, and 1 with no value). Over amorphous materials of all sorts, they were 1% high and 2% for 50 bond lengths, and 1% high and 13% for 53 coordination numbers. No formation energy or thermal conductivity was compared.", "properties": {"density": {"bar": "met", "least_change_taken_as_resolved": "12%"}, "Young's modulus": {"bar": "missed, with an error in a change of 21% (23% among films), against a bar of 11% and 64% for predicting no change", "least_change_taken_as_resolved": "26%"}, "refractive index": {"bar": "missed, with an error in a change of 4.1% among films, against a bar of 3.5% and 19% for predicting no change", "least_change_taken_as_resolved": "7%"}, "dielectric constant κ": {"bar": "missed, with an error in a change of 37% (45% among films), against a bar of 15% and 90% for predicting no change", "least_change_taken_as_resolved": "57%"}, "Tauc gap": {"bar": "missed, with an error in a change of 23%, against a bar of 9% and 39% for predicting no change", "least_change_taken_as_resolved": "26%"}, "mean bond length": {"bar": "missed, with an error in a change of 2.7% among films, against a bar of 2% and 22% for predicting no change", "least_change_taken_as_resolved": "4%"}, "mean coordination number": {"bar": "missed, with an error in a change of 13% (15% among films), against a bar of 10% and 69% for predicting no change", "least_change_taken_as_resolved": "17%"}}}, "atoms_in_the_cell": {"Al": 22, "O": 61, "Si": 3, "Ti": 6, "Zr": 5}, "density_g_per_cm3": 3.528, "youngs_modulus_gpa": 135.442, "mean_coordination": 5.0, "mean_bond_length_angstrom": 1.874, "formation_energy_ev_per_atom": -3.275, "static_dielectric_constant": 10.413, "refractive_index": 1.836, "tauc_gap_ev": 4.752, "bulk_modulus_gpa": 110.23, "shear_modulus_gpa": 52.285, "electronic_dielectric_constant": 3.283, "hse06_gap_between_levels_at_gamma_ev": 4.827, "failures": [], "structure_from_the_learned_potential": {"cubic_cell_side_angstrom": 10.439, "positions_angstrom": {"Al": [[3.627, 9.078, 7.299], [9.936, 6.715, 6.135], [8.291, 9.903, 9.542], [2.308, 9.258, 9.579], [3.384, 3.816, 5.932], [8.424, 6.619, 8.857], [9.069, 9.041, 4.048], [5.469, 6.557, 8.3], [6.563, 5.502, 0.728], [6.513, 2.922, 10.076], [0.078, 0.54, 10.355], [0.782, 2.007, 5.312], [7.089, 6.944, 5.88], [6.393, 2.893, 7.136], [7.383, 1.439, 4.648], [2.035, 1.548, 8.122], [0.974, 4.534, 3.884], [5.649, 3.884, 4.096], [1.575, 2.57, 1.027], [6.823, 6.725, 3.0], [9.845, 0.654, 2.73], [4.26, 6.453, 5.322]], "O": [[3.123, 3.261, 0.351], [3.677, 8.124, 5.776], [1.935, 3.755, 2.456], [5.141, 3.277, 5.836], [7.279, 3.112, 4.06], [5.233, 4.346, 0.302], [8.64, 8.164, 9.691], [9.54, 2.557, 5.373], [7.294, 1.457, 6.397], [9.516, 0.533, 8.865], [4.043, 5.758, 8.851], [0.797, 1.33, 6.898], [5.969, 0.655, 3.954], [10.182, 5.195, 5.253], [2.794, 0.946, 1.815], [6.01, 5.084, 2.62], [9.74, 8.192, 5.318], [5.993, 1.551, 0.621], [0.124, 1.512, 1.434], [10.256, 3.568, 8.125], [3.243, 10.421, 4.331], [0.258, 3.798, 0.386], [4.139, 4.935, 4.312], [0.415, 6.822, 1.563], [5.643, 6.209, 6.565], [1.68, 6.152, 3.775], [1.786, 4.968, 9.167], [4.913, 10.254, 6.621], [8.828, 10.183, 0.788], [2.984, 3.014, 7.653], [3.745, 8.924, 0.077], [1.415, 1.621, 9.783], [8.597, 0.357, 3.937], [5.823, 7.125, 1.287], [8.166, 6.262, 1.475], [7.641, 5.959, 4.521], [0.784, 0.984, 3.891], [9.764, 4.223, 2.979], [4.919, 9.422, 2.472], [4.695, 2.83, 2.976], [3.035, 5.545, 6.408], [6.997, 10.118, 8.471], [2.45, 8.428, 2.581], [9.572, 5.609, 9.707], [2.817, 10.392, 8.264], [5.476, 7.362, 4.139], [6.819, 8.757, 5.985], [7.745, 4.023, 6.575], [1.848, 3.381, 5.075], [6.805, 6.091, 9.351], [0.543, 6.591, 7.491], [10.36, 9.356, 2.771], [7.985, 8.206, 2.946], [7.625, 2.548, 8.722], [2.57, 8.006, 8.323], [8.371, 6.735, 7.106], [0.825, 9.369, 0.018], [3.121, 6.357, 1.56], [5.219, 8.314, 8.102], [7.711, 3.92, 0.665], [5.346, 3.143, 8.603]], "Si": [[0.247, 4.482, 9.336], [6.153, 9.462, 7.332], [1.792, 6.932, 2.404]], "Ti": [[8.588, 4.229, 5.011], [4.249, 8.034, 1.473], [2.057, 10.271, 3.071], [2.217, 6.267, 7.888], [9.243, 4.681, 1.311], [3.798, 3.955, 9.217]], "Zr": [[9.117, 2.064, 7.483], [3.867, 4.426, 1.995], [4.913, 1.044, 2.118], [9.341, 8.152, 1.254], [5.014, 9.364, 4.585]]}}, "structure_relaxed_by_dft": {"cubic_cell_side_angstrom": 10.41, "positions_angstrom": {"Al": [[3.64, 9.036, 7.291], [9.926, 6.716, 6.151], [8.226, 9.934, 9.634], [2.343, 9.238, 9.562], [3.363, 3.792, 5.894], [8.424, 6.645, 8.865], [9.024, 9.025, 4.08], [5.477, 6.534, 8.275], [6.566, 5.485, 0.733], [6.498, 2.913, 10.047], [0.175, 0.567, 10.271], [0.746, 1.959, 5.246], [7.08, 6.933, 5.882], [6.365, 2.861, 7.11], [7.348, 1.427, 4.614], [2.039, 1.531, 8.043], [0.987, 4.532, 3.88], [5.632, 3.864, 4.083], [1.609, 2.548, 1.049], [6.779, 6.713, 3.006], [9.67, 0.551, 2.527], [4.23, 6.438, 5.295]], "O": [[3.155, 3.243, 0.364], [3.65, 8.103, 5.769], [1.95, 3.768, 2.447], [5.119, 3.254, 5.81], [7.26, 3.104, 4.035], [5.259, 4.319, 0.281], [8.595, 8.185, 9.733], [9.497, 2.55, 5.364], [7.269, 1.429, 6.371], [9.457, 0.565, 8.92], [4.06, 5.702, 8.8], [0.778, 1.282, 6.846], [5.911, 0.673, 3.942], [10.161, 5.202, 5.258], [2.756, 0.987, 1.804], [5.993, 5.074, 2.605], [9.731, 8.208, 5.356], [6.013, 1.506, 0.593], [0.149, 1.485, 1.387], [10.227, 3.555, 8.1], [3.168, 10.394, 4.328], [0.274, 3.775, 0.395], [4.117, 4.913, 4.291], [0.425, 6.762, 1.541], [5.62, 6.206, 6.533], [1.691, 6.157, 3.773], [1.801, 4.942, 9.157], [4.904, 10.239, 6.609], [8.764, 10.177, 0.931], [2.964, 3.0, 7.594], [3.796, 8.983, 0.087], [1.471, 1.645, 9.71], [8.54, 0.344, 3.887], [5.826, 7.121, 1.274], [8.151, 6.232, 1.49], [7.601, 5.954, 4.515], [0.686, 0.963, 3.812], [9.754, 4.214, 2.994], [4.898, 9.413, 2.477], [4.697, 2.82, 2.943], [3.007, 5.522, 6.376], [6.987, 10.112, 8.482], [2.43, 8.43, 2.535], [9.557, 5.603, 9.7], [2.809, 10.348, 8.214], [5.394, 7.351, 4.091], [6.812, 8.747, 5.951], [7.697, 4.021, 6.542], [1.827, 3.337, 5.044], [6.809, 6.077, 9.335], [0.541, 6.589, 7.525], [10.307, 9.266, 2.772], [7.942, 8.168, 2.979], [7.603, 2.579, 8.682], [2.626, 7.955, 8.355], [8.351, 6.736, 7.113], [0.851, 9.357, 0.011], [3.131, 6.357, 1.537], [5.244, 8.293, 8.074], [7.717, 3.888, 0.678], [5.306, 3.049, 8.572]], "Si": [[0.254, 4.466, 9.317], [6.166, 9.469, 7.314], [1.802, 6.922, 2.387]], "Ti": [[8.565, 4.219, 4.996], [4.258, 8.033, 1.466], [1.985, 10.269, 3.055], [2.228, 6.238, 7.876], [9.243, 4.654, 1.321], [3.789, 3.91, 9.173]], "Zr": [[9.092, 2.045, 7.46], [3.878, 4.426, 1.98], [4.878, 1.041, 2.074], [9.302, 8.078, 1.301], [4.959, 9.354, 4.577]]}}, "run_times": ["melt and quench on the learned potential PET-MAD-S 1.6 (with VASP's single points, to correct its pressure), 6 runs (97 to 100 atoms): 2,887 to 11,517 s each on 4 vCPUs (AMD EPYC, Intel Xeon).", "r²SCAN+rVV10 relaxation in VASP, 6 runs (97 to 100 atoms): 304 to 870 s each on 16 vCPUs (AMD EPYC, Intel Xeon).", "r²SCAN response to a field in VASP, 4 runs (97 to 100 atoms): 552 to 1,126 s each on 16 vCPUs (AMD EPYC, Intel Xeon).", "r²SCAN+rVV10 force constants in VASP, 4 runs (97 to 100 atoms): 530 to 852 s each on 16 vCPUs (AMD EPYC).", "r²SCAN+rVV10 elastic constants in VASP, 6 runs (97 to 100 atoms): 561 to 1,998 s each on 16 vCPUs (AMD EPYC, Intel Xeon).", "HSE06 levels in VASP, 4 runs (97 to 100 atoms): 110 to 210 s each on 16 vCPUs (AMD EPYC, Intel Xeon).", "r²SCAN optical spectrum in VASP, 4 runs (97 to 100 atoms): 545 to 1,011 s each on 16 vCPUs (AMD EPYC, Intel Xeon)."]}